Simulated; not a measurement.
{"title": "A matched pair for the selective deposition of Mo: MoF₆, with SiMe₂(NMe₂)₂ as the inhibitor, on Mo(110) and on Al₂O₃", "precursor": "MoF₆ [molybdenum hexafluoride]", "inhibitor": "SiMe₂(NMe₂)₂ [bis(dimethylamino)dimethylsilane]", "co-reactant": "H₂ [hydrogen]", "series": ["Selective deposition: MoF₆ [molybdenum hexafluoride], after each inhibitor, on two surfaces. The first is bare Mo(110), and the second is amorphous Al₂O₃ with 7.2 OH per nm²"], "method": "Plane-wave PAW DFT, on periodic slabs. Learned potentials quenched any glass and proposed the poses and paths, and r²SCAN+rVV10 refined the lowest, so it gives the structures, bond lengths and charges. The other functionals' energies are single points on those structures, with hybrids only where the slab has a gap. A lower pose or path may exist, and only a few sorts of first reaction were searched. On a layer those were up to three sorts at what is left of the surface, and one attack on the inhibitor.", "known_errors": "Such calculations failed our test of whether they predict a measured selectivity. A kinetic rule, which we fixed beforehand, turned their energies into a call of growth on one surface, on the other, or with no selectivity. It was right for 22 of 50 published cases (44%), where always saying “no selectivity” is right for 25. Of the 25 selective cases it got 6 and had 3 backwards, and it called 9 of the other 25 selective. Where all the functionals agreed it was right for 19 of 38. On 24 further cases it got 11, as does that same guess. This tests the slabs, the energies and that rule together, and says nothing of any one energy's accuracy. The simpler comparisons of rates that are given here weren't tested themselves, and neither they nor the methods' agreement should be read as a forecast of whether or where a film grows. Each surface is one small, ideal patch, which is taken to stay as it is. A rate is that of the most reactive site that was found, however scarce, so a face with few such sites can seem as reactive as one with many. Steps, grain boundaries, dirt, later reactions, the precursor's decomposition in the gas and the growth of nuclei are left out, so a ratio of first steps' rates isn't a film's selectivity. This method's transition states missed our check against measurements: r²SCAN+rVV10 put 18 of 19, mostly of small molecules on silicon and metals, lower against the gas than experiments do, and was off by 0.38 eV on average (76% of their mean size, or 3.7 decades in a rate at 250 °C), and rev-vdW-DF2 by 0.30 eV (59%). A second check judged r²SCAN+rVV10's mean errors by pass marks that we fixed beforehand. Its measurements are mostly of small molecules, and its desorptions mostly of weakly bound ones, near 200 K. The 55 free-energy barriers to desorption from metals were 22% off, mostly too high, which passes, but is no better than guessing one value for all (rev-vdW-DF2 was 30% off, mostly too low, and misses). Without Au and Ag r²SCAN+rVV10's error is 32%, which would miss. The 31 on bare oxides and graphite were 18% off, which passes (rev-vdW-DF2 was 29% off, and misses). The 20 prefactors of desorption were 1.5 decades off, mostly too high, which only just passes, but is no better than guessing one value for all. The 16 free-energy barriers to a first reaction on metals were 26% off, mostly too low, which misses (rev-vdW-DF2 was 26% off, mostly too low, and misses). The 14 free-energy barriers to a layer's decomposition on metals were 51% off, mostly too high, which misses, and is no better than guessing one value for all (rev-vdW-DF2 was 50% off, and misses). The worst was four times too high, in a perfect layer that left its fragments no free site, and 3 more layers gave no value. The 10 chances that a precursor reacts at a collision were 4.2 decades off, too high in 8, which misses, and is no better than guessing one value for all (rev-vdW-DF2 was 4.0 decades off, too high in 8, and misses). About half of those references are our estimates from the dose that saturates a face, whereas the calculation is for its best site. The 12 chances that H₂ or CH₄ reacts at a collision with a metal were 1.6 decades off, too high in 12, which passes (rev-vdW-DF2 was 1.0 decades off, too high in 10, and passes). The 43 full layers' densities were 27% off, which misses. On metals the outcome was right for 42 of 43 molecules that react on heating, and 18 of 27 that leave whole, which misses. Another 5 of its slowest cases hadn't ended. No rate was checked for a precursor of Mo, Ru or Hf, on a native oxide, or for any precursor on a layer. The Al₂O₃ slab isn't in its lowest form. The values here count from the slab as it was prepared, unless they say otherwise.", "definitions": "Energies are electronic ones, in eV, with no zero-point term. A binding energy, a top and a reaction energy count from the surface and the molecule apart, and are negative where they lie lower. A reaction's top is its highest saddle, or what stands in for one, and its products may lie higher still. Its barrier is that top above the whole molecule's bound state, as it's given. No barrier was searched between that state and the gas or a path's start, so the desorption barrier is taken as the binding's size. A reaction's values are those of the site where its path was followed, and its product may lie lower at another. A table of the fastest reaction's rates takes each method's own fastest at each temperature. But on a layer each reaction's way in from the gas was followed too, and gives the top where it's the harder step. A layer's loss counts from the intact layer, with any co-reactant apart. It's that of one of the better-held molecules, so a weaker one may go sooner, and the last ones later. A method that has no value for it is given r²SCAN+rVV10's in the fates. Those and the uptakes are a freshly dosed layer's, before any co-reactant. A star marks what is bound to the surface, and ·H a molecule or ligand that has taken up a hydrogen.", "rates": {"about": "Rates are by transition-state theory, from each named method's energies on r²SCAN+rVV10's structures, with a value for each temperature. The spread is the range of the methods' logarithms. rev-vdW-DF2 and optB88-vdW are close kin, so their agreement shows little. Gases are ideal, with their translation, rigid rotation, symmetry number and spin. Calculated vibrations are r²SCAN+rVV10's harmonic ones, of the whole molecule and of the surface's light atoms that it engages. A small imaginary one counts as real, and any under 50 cm⁻¹ is raised to that. Vibrations from the clean face are r²SCAN+rVV10's harmonic ones for the same sort of state without the inhibitor, so they leave out any entropy that crowding takes. Estimated vibrations come from a rule of ours, which turns a gas's rigid motions into soft vibrations and is fitted to calculated ones, so their prefactors are only typical ones. On 919 calculated states, most of them outside that fit, it misses the free energy's thermal part by 12% on average (about 13-fold in a rate at 280 °C), and by far more with bulky ligands, so it's shifted to match a like calculated state where there is one. Every site is taken to cover 0.2 nm², to match the calculated one, to ignore its neighbours and to trap each molecule that strikes it while it's empty. Desorption follows from that by detailed balance. “At once” marks a constant over kT/h, about 10¹³ s⁻¹, where this theory fails and no spread is given. A reaction's rate is how fast an unreacted site is converted for good, if that were its only reaction. A product can fall back until its by-product leaves, or until a further step uses it up, which is assumed to take a second. Only the time that a site spends unreacted is counted, so a rate can exceed that step's. A reaction with no barrier, whose product lies below the bound molecule, is taken straight from the gas, with no wait as that molecule, so its rate is an upper limit. A layer's group that leaves as a molecule counts as lost only once it's in the gas. An H atom that splits off an arriving molecule on a metal is assumed not to return. The rate includes the wait for a molecule, so it can't exceed the collisions, and methods that all reach that limit may still differ on the barrier. Tunnelling, other conformers and a weakly bound molecule's free gliding are left out, so the spread isn't the whole error. These are single steps on an ideal face, and not rates of growth.", "celsius": [250, 400, 550], "pressures_Pa": {"inhibitor": 100, "co-reactant": 100}}, "surfaces": {"Mo(110)": {"is": "bare Mo(110)", "work_function_eV": {"r²SCAN+rVV10": 4.74}}, "Al₂O₃": {"is": "amorphous Al₂O₃ with 7.2 OH per nm²", "note": "This is one patch of 1.1 nm² of one glass, whose sites differ from each other and from other patches'.", "slab's_band_edges_from_the_vacuum_eV": {"r²SCAN+rVV10": {"highest_filled": -6.72, "lowest_empty": -2.14}, "HSE06-D3(BJ)": {"highest_filled": -7.6, "lowest_empty": -1.92}}}}, "precursor_on_the_clean_surfaces": {"Mo(110)": {"cell": "1.12 nm², 64 atoms before the gas, 3×3 k-points and 570 eV", "whole_molecule": {"held_by": "4 bonds between its F and the face's Mo and 2 bonds between its Mo and the face's Mo", "shortest_distances_Å": {"its F to the face's Mo": 2.07, "its Mo to the face's Mo": 3.21}, "its_most_stretched_bond": "Mo–F, by 13%", "bader_charge_of_the_bound_molecule_e": -1.64, "binding_energy_eV": {"r²SCAN+rVV10": -3.39, "rev-vdW-DF2": -2.59, "optB88-vdW": -2.79, "spread": "0.80 eV (24%)"}, "vibrations": "calculated", "desorption": {"log10_prefactor_per_second_at_400_C": 15.7, "log10_rate_constant_per_second": {"r²SCAN+rVV10": [-15.9, -8.8, -4.3], "rev-vdW-DF2": [-8.1, -2.8, 0.6], "optB88-vdW": [-4.3, -0.7]}}}, "fastest_reaction_by_r²SCAN+rVV10_at_400_C": {"equation": "MoF₆ → MoF₄* + F* + F*", "doubts": ["Some of these results are doubtful; see the notes after them."], "sort": "a reaction in which its Mo–F bond parts", "bader_charge_of_the_gas's_atoms_at_its_end_e": -3.02, "reaction_energy_eV": {"r²SCAN+rVV10": -6.16, "rev-vdW-DF2": -5.26, "optB88-vdW": -5.4, "spread": "0.90 eV (15%)"}, "vibrations": "calculated", "notes_on_the_results": {"doubts": ["No barrier was found on the path to its product, so its rate is an upper limit.", "Its reaction energy is that of a lower form of the product, to which no way was calculated."]}}, "other_reactions": [{"equation": "MoF₆ → MoF₄* + F* + F*, in which further bonds part too", "doubts": ["Some of these results are doubtful; see the notes after them."], "r²SCAN+rVV10": {"reaction_energy_eV": -6.08}, "notes_on_the_results": {"doubts": ["Bonds other than its own changed too, and the energies include that.", "Its reaction energy is that of a lower form of the product, to which no way was calculated."]}}]}}, "inhibitor_on_the_clean_surfaces": {"Mo(110)": {"cell": "1.12 nm², 64 atoms before the gas, 3×3 k-points and 510 eV", "doubts": ["Some of these results are doubtful; see the notes after them."], "whole_molecule": {"held_by": "2 bonds between its N and the face's Mo, 2 bonds between its Si and the face's Mo and 2 bonds between its C and the face's Mo", "shortest_distances_Å": {"its N to the face's Mo": 2.25, "its Si to the face's Mo": 2.76, "its C to the face's Mo": 2.63}, "its_most_stretched_bond": "Si–N, by 16%", "bader_charge_of_the_bound_molecule_e": -0.75, "binding_energy_eV": {"r²SCAN+rVV10": -1.84, "rev-vdW-DF2": -1.55, "optB88-vdW": -1.46, "spread": "0.38 eV (21%)"}, "vibrations": "calculated", "desorption": {"log10_prefactor_per_second_at_400_C": 21.1, "log10_rate_constant_per_second": {"r²SCAN+rVV10": [3.5, 7.4, 9.9], "rev-vdW-DF2": [6.2, 9.6, 11.7], "optB88-vdW": [7.1, 10.3, 12.2], "spread": [3.6, 2.9, 2.3]}}}, "fastest_reaction_by_r²SCAN+rVV10_at_400_C": {"equation": "SiMe₂(NMe₂)₂ → C₆H₁₇N₂Si* + H*, by C–H scission", "doubts": ["Some of these results are doubtful; see the notes after them."], "sort": "scission of one of its C–H bonds", "lengths_at_its_top_Å": {"C–H, parting": 1.44}, "bader_charge_of_the_gas's_atoms_at_its_end_e": -1.15, "reaction_energy_eV": {"r²SCAN+rVV10": -2.79, "rev-vdW-DF2": -2.43, "optB88-vdW": -2.37, "spread": "0.42 eV (15%)"}, "vibrations": "calculated and estimated", "log10_prefactor_per_second_at_400_C": 13.3, "notes_on_the_results": {"doubts": ["Its reaction energy is that of a lower form of the product, to which no way was calculated."]}}, "other_reactions": [{"equation": "SiMe₂(NMe₂)₂ → SiMe₂(NMe₂)* + NMe₂*", "doubts": ["Some of these results are doubtful; see the notes after them."], "r²SCAN+rVV10": {"reaction_energy_eV": -2.49}, "notes_on_the_results": {"doubts": ["At 400 °C its product mostly falls back.", "On its path the molecule comes near its periodic image, so the values include that contact."]}}], "notes_on_the_results": {"doubts": ["The bound molecule comes within 3.0 Å of its periodic image, so its energy includes that contact."]}}, "Al₂O₃": {"cell": "1.11 nm², 111 atoms before the gas, 1×1 k-points and 540 eV", "whole_molecule": {"held_by": "1 bond between its N and the face's Al and 1 hydrogen bond between its N and the face's H", "shortest_distances_Å": {"its N to the face's Al": 2.14, "its N to the face's H": 1.72}, "its_most_stretched_bond": "Si–N, by 6%", "bader_charge_of_the_bound_molecule_e": 0.06, "binding_energy_eV": {"r²SCAN+rVV10": -1.41, "rev-vdW-DF2": -1.26, "optB88-vdW": -1.57, "HSE06-D3(BJ)": -1.4, "ωB97M-V": -1.52, "spread": "0.31 eV (22%)"}, "vibrations": "calculated", "desorption": {"log10_prefactor_per_second_at_400_C": 20.9, "log10_rate_constant_per_second": {"r²SCAN+rVV10": [8.9, 11.6, "at once"], "rev-vdW-DF2": [10.3, 12.7, "at once"], "optB88-vdW": [7.4, 10.4, 12.3], "HSE06-D3(BJ)": [9.0, 11.6, "at once"], "ωB97M-V": [7.8, 10.7, 12.5], "spread": [2.9, 2.3, null]}}}, "fastest_reaction_by_r²SCAN+rVV10_at_400_C": {"equation": "O–H* + SiMe₂(NMe₂)₂ → O–SiMe₂(NMe₂)* + HNMe₂", "sort": "exchange of its NMe₂ with the face's O–H", "lengths_at_its_top_Å": {"O–H, parting": 1.28, "H–N, forming": 1.19, "Si–O, forming": 2.71}, "desorption_barrier_of_the_by_product_eV": {"r²SCAN+rVV10": 0.49, "rev-vdW-DF2": 0.39, "optB88-vdW": 0.53, "HSE06-D3(BJ)": 0.47, "ωB97M-V": 0.49, "spread": "0.14 eV (29%)"}, "vibrations": "calculated", "log10_prefactor_per_second_at_400_C": 11.6}, "other_reactions": [{"equation": "SiMe₂(NMe₂)₂ → SiMe₂(NMe₂)* + NMe₂*, with one of the face's OH pulled off it and onto the Si in the product's settled form, so that the unit has no bond to the face", "doubts": ["Some of these results are doubtful; see the notes after them."], "r²SCAN+rVV10": {"reaction_energy_eV": -1.44}, "notes_on_the_results": {"doubts": ["One of its bonds parts where no saddle was located, so its saddle is that of another stage.", "Its product is a neutral SiC₄H₁₃NO with no bond to the face, which could desorb. That wasn't calculated, so its rate isn't that of anything's staying, and leaves out any escape before that product falls back.", "Its reaction energy is that of a lower form of the product, to which no way was calculated."]}}]}}, "inhibitor_layers": {"Mo(110)": {"form": "a layer of SiC₆H₁₇N₂ from SiMe₂(NMe₂)₂, held by C–Mo and N–Mo bonds (SiMe₂(NMe₂)₂ → SiC₆H₁₇N₂* + ½ H₂)", "doubts": ["Some of these results are doubtful; see the notes after them."], "molecules_in_the_cell": 3, "molecules_per_nm2": 2.0, "height_Å": 5.6, "bonds_to_the_face": {"C–Mo": {"for_each_molecule": 2.3, "mean_Å": 2.39}, "N–Mo": {"for_each_molecule": 1.7, "mean_Å": 2.5}}, "share_of_the_face_hidden_from_above": 0.94, "widest_opening_from_above_Å": 1.3, "widest_opening_with_one_missing_Å": 5.2, "energy_of_adding_the_first_eV": {"r²SCAN+rVV10": -2.08, "rev-vdW-DF2": -1.85, "optB88-vdW": -1.8, "spread": "0.28 eV (13%)"}, "loss_by_heat": {"equation": "C₆H₁₇N₂Si* → CH₂* + C₅H₁₅N₂Si*", "doubts": ["Only the scission of one of each molecule's Si–C bonds was searched. Its other bonds may part far sooner.", "Some of these results are doubtful; see the notes after them."], "reaction_energy_eV": {"r²SCAN+rVV10": -0.36, "rev-vdW-DF2": -0.3, "optB88-vdW": -0.18, "spread": "0.18 eV (50%)"}, "vibrations": "calculated and estimated", "log10_rate_of_crossing_its_top_per_molecule_per_second": {"r²SCAN+rVV10": [10.7, 11.2, 11.5], "rev-vdW-DF2": [11.1, 11.5, 11.7], "optB88-vdW": [10.3, 10.9, 11.2], "spread": [0.8, 0.6, 0.5]}, "notes_on_the_results": {"doubts": ["By r²SCAN+rVV10 at 400 °C its product mostly falls back, so its rate of crossing is an upper limit on its decomposing by this path.", "In C₆H₁₇N₂Si* → CH₂* + C₅H₁₅N₂Si* nothing was followed to the gas. Its products lie where the path ended, which may be far above their lowest places. So the molecule may decompose nearly as fast as it crosses that top."]}}, "notes_on_the_results": {"doubts": ["The program warned of the cell with 4 molecules (density in vacuum)."]}}, "Al₂O₃": {"form": "a layer of SiC₄H₁₂N from SiMe₂(NMe₂)₂, held by Si–O bonds, in place of some of the face's H (SiMe₂(NMe₂)₂ + H* → SiC₄H₁₂N* + C₂H₇N)", "molecules_in_the_cell": 2, "molecules_per_nm2": 1.8, "height_Å": 3.6, "bonds_to_the_face": {"Si–O": {"for_each_molecule": 1.0, "mean_Å": 1.65}}, "hydrogen_bonds": {"the face's O–H to its N": {"for_each_molecule": 1.0, "mean_Å": 2.12}}, "share_of_the_face_hidden_from_above": 0.73, "widest_opening_from_above_Å": 3.0, "widest_opening_with_one_missing_Å": 7.0, "face's_protons_left_in_the_cell": {"O–H": 6}, "energy_of_adding_the_first_eV": {"r²SCAN+rVV10": -1.49, "rev-vdW-DF2": -1.36, "optB88-vdW": -1.55, "HSE06-D3(BJ)": -1.55, "ωB97M-V": -1.46, "spread": "0.19 eV (13%)"}, "loss_by_heat": {"equation": "C₄H₁₂NOSi* + H* → C₄H₁₃NOSi", "doubts": ["Some of these results are doubtful; see the notes after them."], "note": "In r²SCAN+rVV10 its top is crossed far faster than this, and the rate is set by the escape of what leaves.", "reaction_energy_with_the_by_product_adsorbed_eV": {"r²SCAN+rVV10": 0.38, "rev-vdW-DF2": 0.32, "optB88-vdW": 0.3, "HSE06-D3(BJ)": 0.41, "ωB97M-V": 0.39, "spread": "0.11 eV (29%)"}, "reaction_energy_with_the_by_product_in_the_gas_eV": {"r²SCAN+rVV10": 1.76, "rev-vdW-DF2": 1.56, "optB88-vdW": 1.81, "HSE06-D3(BJ)": 1.86, "ωB97M-V": 1.78, "spread": "0.30 eV (17%)"}, "vibrations": "calculated", "log10_rate_per_molecule_per_second": {"r²SCAN+rVV10": [3.5, 7.0, 9.2], "rev-vdW-DF2": [5.4, 8.5, 10.4], "optB88-vdW": [3.0, 6.6, 8.8], "HSE06-D3(BJ)": [2.5, 6.2, 8.6], "ωB97M-V": [3.3, 6.9, 9.0], "spread": [2.9, 2.3, 1.8]}, "notes_on_the_results": {"doubts": ["The layer is crowded, in that its weakest molecule gains 0.3 eV less than a lone one in r²SCAN+rVV10. Any one molecule's loss can relieve that, so a fast loss may only thin the layer."]}}, "loss_by_H₂": {"equation": "C₄H₁₂NOSi* + H₂ → C₄H₁₃NOSi + H*", "doubts": ["Where a top has no imaginary vibration, its softest one is taken as the reaction's.", "Some of these results are doubtful; see the notes after them."], "reaction_energy_with_the_by_product_in_the_gas_eV": {"r²SCAN+rVV10": 2.37, "rev-vdW-DF2": 2.23, "HSE06-D3(BJ)": 2.31, "ωB97M-V": 2.36}, "vibrations": "calculated", "log10_rate_per_molecule_per_second": {"r²SCAN+rVV10": [-15.1, -11.0], "rev-vdW-DF2": [-15.1, -11.0], "optB88-vdW": [-15.6, -11.3, -8.6], "HSE06-D3(BJ)": [-14.5, -10.5, -8.0], "ωB97M-V": [-14.6, -10.6, -8.1]}, "notes_on_the_results": {"doubts": ["Its top has no imaginary vibration among the atoms that were moved, so it's very flat, or needs more of the face to move.", "The layer is crowded, in that its weakest molecule gains 0.3 eV less than a lone one in r²SCAN+rVV10. Any one molecule's loss can relieve that, so a fast loss may only thin the layer."]}}}}, "precursor_on_a_full_layer": {"Mo(110)": {"note": "These take the layer as given, though r²SCAN+rVV10 doesn't show it to stay at 250 or 400 or 550 °C.", "cell": "1.54 nm², with 166 atoms in the slab and its layer, 2×2 k-points and a cutoff of 570 eV", "doubts": ["Some of these results are doubtful; see the notes after them."], "not_searched": ["No further reaction was searched, since in the learned potential the precursor reacts freely with the face itself."], "whole_molecule": {"held_by": "the charge that it has traded with the surface, with no bond or hydrogen bond, going by distances", "shortest_distances_Å": {"its F to an inhibitor's H": 2.13}, "height_of_its_Mo_above_the_undisturbed_layer's_highest_heavy_atom_Å": 0.8, "bader_charge_of_the_bound_molecule_e": -1.09, "binding_energy_eV": {"r²SCAN+rVV10": -2.65, "rev-vdW-DF2": -2.18, "optB88-vdW": -2.44, "spread": "0.47 eV (18%)"}, "vibrations": "estimated", "desorption": {"log10_prefactor_per_second_at_400_C": 15.3, "log10_rate_constant_per_second": {"r²SCAN+rVV10": [-8.8, -3.4, 0.0], "rev-vdW-DF2": [-4.3, 0.1, 2.9], "optB88-vdW": [-6.8, -1.9, 1.3], "spread": [4.5, 3.5, 2.9]}}}, "fastest_reaction_by_r²SCAN+rVV10_at_400_C": {"equation": "MoF₆ → MoF₄* + F* + F*", "doubts": ["Some of these results are doubtful; see the notes after them."], "sort": "a reaction in which its Mo–F bond parts", "vibrations": "from the clean face and estimated", "notes_on_the_results": {"doubts": ["No barrier was found on the path to its product, so its rate is an upper limit.", "That nothing hinders its way from the gas is the learned potential's finding alone.", "The search moved inhibitors by up to 4.3 Å across the face, and the energies include that. No barrier to those moves was calculated, so the layer may block more than this shows."]}}, "notes_on_the_results": {"doubts": ["The bound precursor is partly or wholly an ion, with no bond to the face or the layer. Such ions repel, so this binding holds only for about one to a cell, and doesn't show that they would fill the sites. No hybrid checked that transfer of charge, which semilocal functionals tend to overstate."]}}, "Al₂O₃": {"note": "These take the layer as given, though r²SCAN+rVV10 doesn't show it to stay at 250 or 400 or 550 °C.", "cell": "1.11 nm², with 145 atoms in the slab and its layer, 1×1 k-points and a cutoff of 570 eV", "whole_molecule": "No adsorbed state in which it stays whole is given.", "other_reactions": [{"equation": "O–[C₄H₁₂NSi]* + MoF₆ → O–MoF₅* + [C₄H₁₂NSi]F, where the inhibitor's group is in square brackets", "doubts": ["Some of these results are doubtful; see the notes after them."], "r²SCAN+rVV10": {"reaction_energy_with_the_by_product_in_the_gas_eV": -0.62}, "notes_on_the_results": {"doubts": ["Its saddle wasn't followed down to the reactants and the products."]}}], "notes_on_the_results": {"doubts": ["No sound bound state of the whole precursor was found."]}}}, "precursor_on_a_layer_with_one_molecule_missing": {"Mo(110)": {"note": "These take the layer as given, though r²SCAN+rVV10 doesn't show it to stay at 250 or 400 or 550 °C.", "cell": "1.54 nm², with 140 atoms in the slab and its layer, 2×2 k-points and a cutoff of 570 eV", "not_searched": ["No further reaction was searched, since in the learned potential the precursor reacts freely with the face itself."], "whole_molecule": {"held_by": "bonding of its Mo to the face's Mo and bonding of its F to the face's Mo", "shortest_distances_Å": {"its F to the face's Mo": 2.17, "its Mo to the face's Mo": 2.42}, "height_of_its_Mo_above_the_undisturbed_layer's_highest_heavy_atom_Å": -2.7, "bader_charge_of_the_bound_molecule_e": -2.36, "binding_energy_eV": {"r²SCAN+rVV10": -5.05, "rev-vdW-DF2": -4.27, "optB88-vdW": -4.53, "spread": "0.78 eV (15%)"}, "vibrations": "estimated", "desorption": {"log10_prefactor_per_second_at_400_C": 16.2, "log10_rate_constant_per_second": {"r²SCAN+rVV10": [-31.4, -20.8, -14.1], "rev-vdW-DF2": [-23.9, -15.0, -9.3], "optB88-vdW": [-26.4, -16.9, -10.9], "spread": [7.5, 5.8, 4.8]}}}, "fastest_reaction_by_r²SCAN+rVV10_at_400_C": {"equation": "MoF₆ → MoF₄* + F* + F*", "doubts": ["Some of these results are doubtful; see the notes after them."], "sort": "a reaction in which its Mo–F bond parts", "reaction_energy_eV": {"r²SCAN+rVV10": -6.19, "rev-vdW-DF2": -5.25, "optB88-vdW": -5.48, "spread": "0.94 eV (15%)"}, "vibrations": "from the clean face and estimated", "notes_on_the_results": {"doubts": ["No barrier was found on the path to its product, so its rate is an upper limit.", "That nothing hinders its way from the gas is the learned potential's finding alone."]}}, "other_reactions": [{"equation": "MoF₆ → its products* (Mo–F parted)", "doubts": ["Some of these results are doubtful; see the notes after them."], "r²SCAN+rVV10": {"reaction_energy_eV": -6.11}, "notes_on_the_results": {"doubts": ["No barrier was found.", "That nothing hinders its way from the gas is the learned potential's finding alone."]}}]}, "Al₂O₃": {"note": "These take the layer as given, though r²SCAN+rVV10 doesn't show it to stay at 250 or 400 or 550 °C.", "cell": "1.11 nm², with 128 atoms in the slab and its layer, 1×1 k-points and a cutoff of 570 eV", "doubts": ["Some of these results are doubtful; see the notes after them."], "not_searched": ["The products of scission of its Mo–F bond didn't keep their bonds as DFT relaxed them."], "whole_molecule": {"held_by": "bonding of its Mo to the face's O and hydrogen bonding of its F to the face's H", "shortest_distances_Å": {"its F to the face's H": 2.0, "its Mo to the face's O": 2.11}, "height_of_its_Mo_above_the_undisturbed_layer's_highest_heavy_atom_Å": -1.6, "bader_charge_of_the_bound_molecule_e": -0.36, "binding_energy_eV": {"r²SCAN+rVV10": -1.27, "rev-vdW-DF2": -0.85, "optB88-vdW": -1.1, "HSE06-D3(BJ)": -1.08, "spread": "0.42 eV (33%)"}, "vibrations": "estimated", "desorption": {"log10_prefactor_per_second_at_400_C": 18.0, "log10_rate_constant_per_second": {"r²SCAN+rVV10": [6.3, 8.9, 10.6], "rev-vdW-DF2": [10.3, 12.0, 13.1], "optB88-vdW": [7.9, 10.2, 11.6], "HSE06-D3(BJ)": [8.1, 10.3, 11.7], "spread": [4.0, 3.1, 2.5]}}}, "fastest_reaction_by_r²SCAN+rVV10_at_400_C": {"equation": "O–H* + MoF₆ → O–MoF₅* + HF", "doubts": ["Some of these results are doubtful; see the notes after them."], "sort": "exchange of its F with the face's O–H", "lengths_at_its_top_Å": {"O–H, parting": 1.12, "H–F, forming": 1.24, "Mo–O, forming": 1.92}, "reaction_energy_with_the_by_product_in_the_gas_eV": {"r²SCAN+rVV10": -1.23, "rev-vdW-DF2": -1.0, "optB88-vdW": -1.22, "HSE06-D3(BJ)": -1.27, "spread": "0.27 eV (22%)"}, "desorption_barrier_of_the_by_product_eV": {"r²SCAN+rVV10": 0.63, "rev-vdW-DF2": 0.45, "optB88-vdW": 0.51, "HSE06-D3(BJ)": 0.64, "spread": "0.19 eV (30%)"}, "vibrations": "calculated and from the clean face and estimated", "log10_prefactor_per_second_at_400_C": 13.2, "notes_on_the_results": {"doubts": ["Other bonds changed too, or an inhibitor was pushed up, and the energies include that."]}}, "other_reactions": [{"doubts": ["Its top is a structure with a sum of its reacting bonds' lengths held where, in DFT's own scan along that, the force on its spring changed sign.", "Some of these results are doubtful; see the notes after them."], "r²SCAN+rVV10": {"reaction_energy_with_the_by_product_in_the_gas_eV": -0.65}, "notes_on_the_results": {"doubts": ["Its top is a constrained structure, and no saddle.", "Other bonds changed too, or an inhibitor was pushed up, and the energies include that."]}}], "notes_on_the_results": {"doubts": ["A proton of the surface has already moved in the bound state, from which no path was searched, so a barrier from it is an upper limit, and a rate that waits on it a lower one.", "Other bonds changed too, or an inhibitor was pushed up, and the energies include that.", "D3's coefficients for Mo switch near these structures, by a step of about 0.09 eV for each such atom, so HSE06-D3(BJ)'s values are less sure."]}}}, "comparison": {"about": "These are calculated steps on ideal slabs, and no forecast of whether or where a film grows, even where the methods agree. A rule that we built on such steps called 22 of 50 published cases of selective deposition rightly (44%), where always saying “no selectivity” gets 25. What follows comes from the same states as the rates above. The precursor's uptake is how often an empty site gains it for at least a second. Where the bound molecule stays that long, every collision is assumed to count, less any that a calculated saddle before that state turns back. Otherwise it's the collisions times the chance of its likeliest reaction that leaves its central atom there. It has a range where a product can fall back or carry that atom off, or where the whole molecule, if it ignored its neighbours, would fill most sites but leaves within a second, as the further step that uses that state up takes a second or no time. Where r²SCAN+rVV10 has a by-product leave within that second, its calculated exit is the further step, and gives no range. By our own criterion the inhibitor stays where a lone molecule takes the layer's form within 100 s at 100 Pa, and then can't return to the gas within a second. A form that loses an H to a metal, or an acidic one to a bare metallic nitride's N or a metal's adsorbed O (whose hop to the metal is assumed), stays instead unless it's over 0.2 eV uphill in free energy, with that H adsorbed or gone as H₂ at 0.1 Pa, and always where we lack the H's energy. The layer is then taken to be complete, unless heat removes one of its molecules, or takes one over the top of a scission on a metal (other than a β hydrogen's), within a second, which may only thin it, and the precursor then has no rate. Nor has it where a form that wouldn't last crosses such a top, or loses one of two fragments other than H, sooner than it returns to the gas. Otherwise, where no form stays the surface is taken to be clean, though a few molecules may still break there, and where only another form does, whose layer wasn't calculated, the precursor has no rate. A layer is full by our own cut-off on what a further molecule gains, and a missing molecule's site is as it was before the inhibitor came. Further bonds, cross-links and reactions of a molecule's leftover ligands are left out, and only a few sorts of loss were searched. A form that has given off a by-product is assumed not to return, though on a hydroxylated oxide it might, by taking a neighbouring OH's proton.", "the_inhibitor's_fate": {"Mo(110)": {"note": "These leave out a possible way of decomposing, which wasn't searched.", "r²SCAN+rVV10": ["thins or decomposes", "thins or decomposes", "thins or decomposes"], "rev-vdW-DF2": ["thins or decomposes", "thins or decomposes", "thins or decomposes"], "optB88-vdW": ["thins or decomposes", "thins or decomposes", "thins or decomposes"]}, "Al₂O₃": {"r²SCAN+rVV10": ["thins or decomposes", "thins or decomposes", "thins or decomposes"], "rev-vdW-DF2": ["thins or decomposes", "thins or decomposes", "thins or decomposes"], "optB88-vdW": ["thins or decomposes", "thins or decomposes", "thins or decomposes"], "HSE06-D3(BJ)": ["thins or decomposes", "thins or decomposes", "thins or decomposes"], "ωB97M-V": ["thins or decomposes", "thins or decomposes", "thins or decomposes"]}}, "log10_of_the_precursor's_uptake_on_Mo(110)_over_that_on_Al₂O₃": {"without the inhibitor": {"r²SCAN+rVV10": [0.0, 0.0, 0.3], "rev-vdW-DF2": [1.1, 2.0, 2.7], "optB88-vdW": [0.1, 0.7, 1.5], "spread": [1.1, 2.0, 2.4]}}, "at_400_C": {"the inhibitor": "By r²SCAN+rVV10, on Mo(110) the inhibitor thins or decomposes, and on Al₂O₃ it thins or decomposes. On Mo(110) heat breaks up a better-held molecule of the layer in very roughly 10^-11 s (C₆H₁₇N₂Si* → CH₂* + C₅H₁₅N₂Si*, -0.4 eV), though its fragments may rejoin. What that leaves can differ from the calculated gap. On Al₂O₃ heat removes a better-held molecule of the layer in about 10^-7 s (C₄H₁₂NOSi* + H* → C₄H₁₃NOSi, +1.8 eV). What that leaves can differ from the calculated gap.", "without the inhibitor": "By r²SCAN+rVV10, on Mo(110) the precursor binds by 3.4 eV and stays, and is assumed to be taken up at every collision, which is an upper limit, as any barrier on its way in is left out. On Al₂O₃ the precursor is taken up by reacting (MoF₆ → MoF₅* + F*, with one of the face's O pulled off it and onto the Mo in the product's settled form, so that the unit has no bond to the face), at very roughly 10^4 s⁻¹. On Al₂O₃ the top is approximate, so the rate is rough. On Al₂O₃ part of that reaction's way has no calculated top, so the rate may be too high. Its calculated uptake is within tenfold on the two by r²SCAN+rVV10 and optB88-vdW, but at least tenfold faster on Mo(110) by rev-vdW-DF2. It's over 1 s⁻¹ on both by all 3 methods."}}, "run_times": {"about": "Measured hours of all the calculations that this pair draws on, most of which other records share. A card is a GPU.", "programs": ["dft", "dft", "PET-MAD-S 1.6.0", "simple-dftd3 1.7"], "r²SCAN+rVV10": {"core_hours": 2219.63, "card_hours": 1.32}, "rev-vdW-DF2": {"core_hours": 157.22}, "optB88-vdW": {"core_hours": 165.02}, "HSE06-D3(BJ)": {"core_hours": 6.47, "card_hours": 0.3}, "ωB97M-V": {"core_hours": 15.2, "card_hours": 0.28}, "searches, and other runs": {"core_hours": 693.46, "card_hours": 0.29}}}